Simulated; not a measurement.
{"formula": "Cu2O3", "space_group": "Cmmm", "property": "plasma frequency and Fermi velocity", "method": {"name": "r²SCAN", "program": "The DFT code and BoltzTraP2 26.3.1", "known_error": "In our tests on 28 metals, its plasma frequencies missed the measured ones by 13% in the median and were mostly too high, most of all in the magnets Fe and FeSn, at 1.7 and 2.6 times the measured."}, "notes": ["BoltzTraP2 interpolated the bands from 350 irreducible k-points. The sums over the Fermi surface are at 300 K, without spin–orbit coupling. The plasma frequency is Drude's, unscreened. All electrons are taken to have one mean free path λ, which isn't calculated. Correlations that make electrons heavier are left out.", "These are the figures of the magnetic order that is given, and can change much with that order.", "The remaining notes are on the crystal's structure and ground state.", "Without a U, r²SCAN can turn an insulating oxide or halide with moments into a metal.", "r²SCAN can give a metal moments that are too large, or that the real one lacks, and can choose the wrong order."], "caution": "The crystal's structure or ground state is in some doubt; see the notes after the results.", "values": {"plasma_frequency_eV": 2.3, "rms_fermi_velocity_1e5_m_per_s": 3.08, "resistivity_times_mean_free_path_1e-16_ohm_m2": 31.7, "lowest_plasma_frequency_eV": 1.15, "highest_plasma_frequency_eV": 3.4, "resistivity_times_mean_free_path_along_best_axis_1e-16_ohm_m2": 16.0, "resistivity_times_mean_free_path_along_worst_axis_1e-16_ohm_m2": 111, "spin_polarisation_of_current_percent": 27}, "structure": {"cell": {"a": 7.301, "b": 9.438, "c": 2.867}, "sites": [["Cu", "2a", 0, 0, 0], ["Cu", "2b", 0.5, 0, 0], ["Cu", "4f", 0.25, 0.25, 0.5], ["O", "4j", 0, 0.1301, 0.5], ["O", "8p", 0.1804, 0.3686, 0]], "relaxed_in": "r²SCAN", "starting_structure": "a calculated one from the Alexandria database"}, "ground_state": {"method": "r²SCAN", "program": "dft", "energy_above_hull_meV_per_atom": 79, "magnetic_order": "ferromagnetic", "kind_of_order_is_decided_in_this_method": false}, "notes_on_the_results": {"notes": ["The plasma frequency is 3.40 eV along c, 1.75 along a and 1.15 along b, with a root mean square of 2.30.", "The resistivity times λ is 16.0 × 10⁻¹⁶ Ω m² along c, 43.4 along a and 111 along b, with a harmonic mean of 31.7.", "The mean plasma frequency is 1.83 eV for the majority spin and 1.40 eV for the minority spin, which add in squares. In these sums the two spins have 0.08 and 0.13 states per eV and atom, with root-mean-square velocities of 3.87 and 2.41 × 10⁵ m/s. With one relaxation time, the current's spin polarisation is 27%, in favour of the majority spin.", "The remaining notes are on the crystal's structure and ground state.", "Another structure of this formula, one from the Materials Project in space group Fdd2, lies 6 meV per atom below the crystal.", "The magnetic order is undecided, since the lowest states are too close to rank with confidence."]}, "run_times": {"this_property": ["r²SCAN single point with band energies, 3 runs (10 atoms, 1,056 k-points, spin-polarised): from 15 s (bands at 139 k-points) to 23 s (bands at 350 k-points) on 16 vCPUs (AMD EPYC), summing to 60 s.", "BoltzTraP2, band interpolation and Boltzmann transport, 2 runs (10 atoms, 10 bands): 5 s (350 irreducible k-points) and 6 s (139 irreducible k-points) on 4 vCPUs (AMD EPYC).", "Together these used 17 vCPU-minutes."]}}